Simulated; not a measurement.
{"formula": "NiH2F6", "space_group": "C2/c", "property": "relaxed structure and formation energy", "method": {"name": "r²SCAN+U (U = 2.4 eV on Ni)", "program": "dft", "known_error": "On oxides and halides with a U in our tests, it missed measured formation enthalpies by 0.03 eV per atom and volumes by 1% on average. Its competing phases and elements may have used any of our builds. Put on one zero, their energies agreed within 0.13 meV per atom in nine of ten, but about one magnetic run in fifty ended in another state."}, "notes": ["A learned potential took the relaxation's first steps, and DFT finished it. No distortion of lower symmetry was looked for, except any that an order of spins or orbitals brings, so the crystal may be unstable against one.", "The hull is built from a list of measured and predicted phases of these elements, in the same method. Most of those were relaxed by a learned potential and then loosely by DFT, which in a few left the potential's cell as it was.", "The energies of the metals with a U, and of O₂, F₂ and Cl₂, each have a shift that is fitted to measured formation enthalpies.", "In our tests on fluorides of Cr and Co, the method favoured the metal's higher valence by about 0.2 eV per metal atom, which bears on the energy above the hull.", "The formation energy leaves out zero-point energy, which matters with so much hydrogen.", "A label such as F1 counts that element's sites, in the structure's order.", "The formation energy is relative to Ni's fitted energy, H₂ molecules and F₂'s fitted energy.", "Our list of phases has no other structure of this formula, so none was compared.", "In our tests on five chlorides and bromides, the gap in r²SCAN with a U was up to 1.5 eV too narrow. We have tested no fluoride, whose gap may be several eV too narrow.", "r²SCAN+U can choose the wrong magnetic order, or give one to a crystal that really has none."], "structure": {"cell": {"a": 8.236, "b": 8.654, "c": 5.579, "beta": 107.62}, "sites": [["Ni", "4e", 0, 0.0803, 0.25], ["H", "8f", 0.2476, 0.1873, 0.7304], ["F", "8f", 0.0743, 0.4586, 0.5595], ["F", "8f", 0.1276, 0.0827, 0.6182], ["F", "8f", 0.1664, 0.2326, 0.1819]], "relaxed_in": "r²SCAN+U (U = 2.4 eV on Ni)", "before_relaxation": {"source": "a calculated one from the Alexandria database", "space_group": "C2/c", "cell": {"a": 8.214, "b": 8.721, "c": 5.724, "beta": 107.27}, "sites": [["Ni", "4e", 0, 0.0822, 0.25], ["H", "8f", 0.2409, 0.1865, 0.7213], ["F", "8f", 0.0722, 0.4543, 0.5634], ["F", "8f", 0.1253, 0.0841, 0.6142], ["F", "8f", 0.1739, 0.2293, 0.1905]]}}, "values": {"formation_energy_eV_per_atom": -1.489, "energy_above_hull_meV_per_atom": 69, "band_gap_eV": 3.35, "gap_is_direct": false, "least_direct_gap_eV": 3.38, "density_g_per_cm3": 3.06, "volume_Å3_per_atom": 10.53, "magnetic_order": "antiferromagnetic", "kind_of_order_is_decided_in_this_method": true, "net_moment_μB_per_formula_unit": 0.0, "dimensions_of_bonding": 1, "is_polar": false, "nearest_neighbours_Å": {"H–F": 1.01, "F–F": 1.4, "Ni–F": 2.0}, "neighbours": {"Ni": "6 F (2 at 2.00, 2 at 2.02 and 2 at 2.03 Å) [NiF₆ octahedron, angles 79 to 102°]", "H": "1 F at 1.01 Å, facing 1 F at 1.35 Å (F–H···F 177°)", "F1": "1 F at 1.40 Å", "F2": "1 H at 1.35 Å (bonded to another atom) and 2 Ni at 2.00 and 2.03 Å (Ni–F–Ni 101°)", "F3": "1 H at 1.01 Å and 1 Ni at 2.02 Å"}, "shortest_distances_of_other_pairs_Å": {"Ni–Ni": 3.12}, "lowest_mixture_of_other_formulas": [{"formula": "HF", "space_group": "Cmc2_1", "share_of_atoms": 0.444, "formation_energy_eV_per_atom": -1.657, "structure_is_from": "our own calculations"}, {"formula": "NiF3", "space_group": "R-3", "share_of_atoms": 0.444, "formation_energy_eV_per_atom": -1.849, "structure_is_from": "the Materials Project"}, {"formula": "F2", "share_of_atoms": 0.111}], "energy_above_that_mixture_meV_per_atom": 69}, "notes_on_the_results": {"notes": ["Through its 6 F, Ni shares edges with 2 Ni.", "The strongest bonds, judged by their lengths, form chains and separate F₂ groups, and the shortest contact between those is H–F at 1.35 Å. That joins two of one kind of part, and not parts of different kinds. Between atoms other than H it is F–F at 2.35 Å.", "Occupations of the d shells' natural orbitals, out of 1 for each spin, with U = 2.4 eV on Ni: Ni, majority 1.00 × 5 and minority 1.00 × 3, 0.10, 0.09.", "The band gap is indirect, from the zone-boundary point k = (1, 0, −0.5) to the zone-boundary point k = (0.5, 0.5, 0). The least direct gap lies at the zone-boundary point k = (1, 0, −0.5). Here k is in the reciprocal axes of the conventional cell."]}, "run_times": {"relaxation_and_ground_state": ["The learned potential PET-OMat, first guess at the structure, which DFT may not use (18 atoms): 6 s on 4 vCPUs (AMD EPYC).", "r²SCAN+U single point, 6 runs (18 atoms): from 10 s (48 k-points, light settings) to 21 s (48 k-points, spin-polarised, light settings) on 4 vCPUs (Intel Xeon), summing to 97 s.", "r²SCAN+U single point, 8 runs (36 atoms, spin-polarised, light settings): from 3 s (24 k-points) to 13 s (32 k-points) on 16 vCPUs, summing to 66 s.", "r²SCAN+U relaxation, 3 runs (18 atoms, spin-polarised): from 8 s (48 k-points, 11 steps) to 28 s (245 k-points, 5 steps) on 16 vCPUs, summing to 45 s.", "r²SCAN+U single point with band energies, 2 runs (18 atoms, 245 k-points, spin-polarised): 25 s (bands at 106 k-points) and 32 s (bands at 32 k-points) on 16 vCPUs (Intel Xeon).", "Together these used 52 vCPU-minutes."]}}